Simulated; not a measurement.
{"formula": "ZnIn2GeO6", "space_group": "R3", "property": "band gap under pressure", "method": {"name": "r²SCAN, from cells of slightly less and more volume with the shape and atoms relaxed, at 0 K", "program": "dft", "known_error": "In our tests of r²SCAN on nine mostly stiff crystals without moments, the gap's dE/d ln V was on average 1.0 eV from the measured one and its dE/dP 7 meV per GPa, though a soft crystal's error per GPa can be many times that."}, "notes": ["The remaining notes are on the crystal's structure and ground state.", "The gap of an oxide of Zn, Cd, In or tetravalent Sn in r²SCAN is often half the real one."], "values": {"gap_slope_with_pressure_meV_per_GPa": 30.9, "gap_slope_with_log_volume_eV": -4.44, "least_direct_gap_slope_with_log_volume_eV": -4.64, "hydrostatic_bulk_modulus_GPa": 144}, "structure": {"cell": {"a": 5.274, "c": 13.934}, "sites": [["Zn", "3a", 0, 0, 0], ["In", "3a", 0, 0, 0.2237], ["In", "3a", 0, 0, 0.7317], ["Ge", "3a", 0, 0, 0.5191], ["O", "9b", 0.0188, 0.726, 0.6114], ["O", "9b", 0.0468, 0.34, 0.1192]], "relaxed_in": "r²SCAN", "starting_structure": "a calculated one from the Alexandria database"}, "ground_state": {"method": "r²SCAN", "program": "dft", "energy_above_hull_meV_per_atom": 45, "band_gap_eV": 2.13, "magnetic_order": "none"}, "notes_on_the_results": {"notes": ["With 2% less and more volume (steps of 0.02 in ln V), and the shape and atoms relaxed, the pressure changes by +3.16 and −2.59 GPa, which is a bulk modulus of 144 GPa. Each 1% of volume changes a by 0.23% and c by 0.54%.", "The r²SCAN gap changes by +93 meV when squeezed and by −85 meV when stretched, so dE/d ln V is −4.44 eV and dE/dP is 30.9 meV per GPa.", "The least direct gap changes by +93 meV when squeezed and by −92 meV when stretched, so its dE/d ln V is −4.64 eV and its dE/dP is 32.3 meV per GPa."]}, "run_times": {"this_property": ["r²SCAN relaxation in a fixed cell, 5 runs (10 atoms, 7×7×7 k-mesh): from 9 s (3 steps) to 14 s (5 steps) on 16 vCPUs (AMD EPYC), summing to 59 s.", "r²SCAN single point with band energies, 3 runs (10 atoms, 98 k-points, bands at 52 k-points): 9 to 10 s each on 4 vCPUs (AMD EPYC), summing to 28 s.", "Together these used 18 vCPU-minutes."]}}